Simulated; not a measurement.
{"formula": "Li8TiO6", "space_group": "P6_3cm", "property": "relaxed structure and formation energy", "method": {"name": "r²SCAN", "program": "dft", "known_error": "On oxides and halides in our tests, it missed measured formation enthalpies by 0.07 eV per atom and volumes by 1% on average. Its competing phases and elements may have used any of our builds. Put on one zero, their energies agreed within 0.13 meV per atom in nine of ten, but about one magnetic run in fifty ended in another state."}, "notes": ["A learned potential took the relaxation's first steps, and DFT finished it. No distortion of lower symmetry was looked for, except any that an order of spins or orbitals brings, so the crystal may be unstable against one.", "The hull is built from a list of measured and predicted phases of these elements, in the same method. Most of those were relaxed by a learned potential and then loosely by DFT, which in a few left the potential's cell as it was.", "In our tests the cohesive energies of 22 transition metals missed by 0.4 eV per atom on average, and a compound carries its elements' errors in proportion.", "A label such as Li1 counts that element's sites, in the structure's order.", "The formation energy is relative to bcc Li, ω-Ti (lower in r²SCAN than its usual form) and O₂ molecules.", "Our list of phases has no other structure of this formula, so none was compared.", "The relaxed crystal is itself among the listed phases, one from the Materials Project.", "In a wide-gap oxide of Ti, V, Nb, Ta, Mo or W, the gap in r²SCAN is typically 0 to 15% below the measured edge of absorption, by our tests."], "values": {"formation_energy_eV_per_atom": -2.335, "energy_above_hull_meV_per_atom": 9, "cohesive_energy_eV_per_atom": 4.63, "band_gap_eV": 4.63, "gap_is_direct": false, "least_direct_gap_eV": 4.7, "density_g_per_cm3": 2.34, "volume_Å3_per_atom": 9.44, "magnetic_order": "none", "dimensions_of_bonding": 3, "is_polar": true, "nearest_neighbours_Å": {"Ti–O": 1.81, "Li–O": 1.93}, "neighbours": {"Li1 and Li2": "4 O at 1.94 to 2.05 Å [LiO₄ tetrahedron, angles 104 to 121°]", "Li3": "4 O (2 at 1.93, 1 at 1.97 and 1 at 2.25 Å) and 1 Li at 2.17 Å [LiO₄, with angles of 87, 101, 111 and 123°]", "Ti": "4 O (3 at 1.81 and 1 at 1.84 Å) [TiO₄ tetrahedron, angles 106 to 112°]", "O1": "1 Ti at 1.84 Å and 6 Li (3 at 2.04 and 3 at 2.25 Å)", "O2": "7 Li (3 at 1.93, 3 at 1.98 and 1 at 2.05 Å)", "O3": "1 Ti at 1.81 Å and 4 Li (1 at 1.94, 2 at 1.95 and 1 at 1.97 Å)"}, "shortest_distances_of_other_pairs_Å": {"Li–Ti": 2.62}, "lowest_mixture_of_other_formulas": [{"formula": "Li4TiO4", "space_group": "Cmcm", "share_of_atoms": 0.6, "formation_energy_eV_per_atom": -2.585, "structure_is_from": "the Materials Project"}, {"formula": "Li2O", "space_group": "Fm-3m", "share_of_atoms": 0.4, "formation_energy_eV_per_atom": -1.982, "structure_is_from": "the Materials Project"}], "energy_above_that_mixture_meV_per_atom": 9}, "structure": {"cell": {"a": 5.523, "c": 10.72}, "sites": [["Li", "4b", "1/3", "2/3", 0], ["Li", "6c", 0.3148, 0, 0.1385], ["Li", "6c", 0.4005, 0, 0.7784], ["Ti", "2a", 0, 0, 0.4099], ["O", "2a", 0, 0, 0.238], ["O", "4b", "1/3", "2/3", 0.1908], ["O", "6c", 0.3142, 0, 0.9571]], "relaxed_in": "r²SCAN", "before_relaxation": {"source": "a calculated one from the Materials Project", "space_group": "P6_3cm", "cell": {"a": 5.515, "c": 10.674}, "sites": [["Li", "4b", "1/3", "2/3", 0], ["Li", "6c", 0.3139, 0, 0.1377], ["Li", "6c", 0.401, 0, 0.7773], ["Ti", "2a", 0, 0, 0.4088], ["O", "2a", 0, 0, 0.2355], ["O", "4b", "1/3", "2/3", 0.1897], ["O", "6c", 0.3157, 0, 0.9562]]}}, "notes_on_the_results": {"notes": ["Through its 4 O, Li1 shares edges with 3 Li, and corners with 9 Li (Li–O–Li 96 to 119°) and 3 Ti. Through its 4 O, Li2 shares edges with 5 Li, and corners with 10 Li (Li–O–Li 95 to 166°) and 2 Ti. Through its 4 O, Li3 shares edges with 3 Li and 1 Ti, and corners with 14 Li (Li–O–Li 96 to 166°). Through its 4 O, Ti shares edges with 3 Li, and corners with 12 Li.", "No moments survive from a start with parallel spins.", "The band gap is indirect, from Γ to M. The least direct gap lies at M."]}, "run_times": {"relaxation_and_ground_state": ["The learned potential PET-MAD, first guess at the structure, which DFT may not use (30 atoms): 11 s on 4 vCPUs (AMD EPYC).", "r²SCAN single point, 2 runs (30 atoms): 15 s (48 k-points, spin-polarised) and 28 s (196 k-points) on 4 vCPUs.", "r²SCAN relaxation (30 atoms, 48 k-points, 5 steps): 18 s on 4 vCPUs (Intel Xeon 6975P-C).", "r²SCAN single point with band energies, 2 runs (30 atoms, 48 k-points): 15 s (bands at 8 k-points) and 20 s (bands at 37 k-points) on 4 vCPUs (Intel Xeon 6975P-C).", "Together these used 7.1 vCPU-minutes."]}}